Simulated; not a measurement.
{"formula": "NaMg2RhH8", "space_group": "P-3m1", "property": "refractive index and optical absorption", "method": {"name": "r²SCAN by independent particles, moved to HSE06's gap, without excitons, local fields, phonons or spin–orbit coupling", "program": "dft", "known_error": "In our tests on 54 crystals with direct gaps over 1.2 eV, it missed the refractive index measured below the gap by 3% on average, while Abbe numbers were about a quarter too high, and absorption near the edge was often only half the measured."}, "notes": ["If this gap lies between the filled and the empty d levels of Rh, excitations within that shell can absorb light far below it.", "The onsets share the error of HSE06's gap. In our tests on 13 compounds of Ru, Rh or Os without moments, to which it gave under 2.3 eV, HSE06's gap was always wider than the measured one, by 0.35 eV on average.", "Coordinates of k are in the reciprocal axes of the conventional cell.", "The remaining notes are on the crystal's structure and ground state.", "The gap in r²SCAN is typically 20 to 30% too narrow, by our tests."], "structure": {"cell": {"a": 4.555, "c": 6.915}, "sites": [["Na", "1a", 0, 0, 0], ["Mg", "2d", "1/3", "2/3", 0.3492], ["Rh", "1b", 0, 0, 0.5], ["H", "2d", "1/3", "2/3", 0.0921], ["H", "6i", 0.1668, 0.8332, 0.6404]], "relaxed_in": "r²SCAN", "starting_structure": "a calculated one from the Alexandria database"}, "values": {"refractive_index_at_long_wavelengths": 1.93, "electronic_permittivity": 3.74, "refractive_index_at_589_nm": 2.0, "refractive_index_at_589_nm_by_polarisation": {"across c": 2.03, "along c": 1.94}, "birefringence_at_long_wavelengths": 0.085, "birefringence_at_589_nm": 0.09, "abbe_number": 20, "onset_of_direct_absorption_at_1_per_μm_eV": 3.73, "onset_above_band_gap_eV": 0.97, "onset_of_direct_absorption_at_10_per_μm_eV": 4.86, "direct_absorption_at_589_nm_per_μm": 0, "efficiency_of_an_ideal_solar_cell_0.5_μm_thick_by_direct_absorption_percent": 0.3}, "ground_state": {"method": "r²SCAN", "program": "dft", "energy_above_hull_meV_per_atom": 36, "magnetic_order": "none"}, "notes_on_the_results": {"notes": ["Every transition is moved up by 0.80 eV, which makes the least direct gap 3.72 eV, as in HSE06. The band gap in HSE06 is 2.76 eV, and without phonons nothing is absorbed between the two.", "The transition across r²SCAN's least direct gap, at a point near k = (0.42, 0, 0.13), is weak: its Kane energy 2|p|²/m is 0.35 eV, as a mean over polarisations (0.26 across c and 0.54 along c). The first transition at that point whose mean Kane energy is 1 eV or more lies 1.85 eV higher.", "The polarisations' onsets lie close together: their spread, from where one reaches 1 per μm to where all do, is 0.02 eV.", "Up to 11 eV, the mean ε₂, smoothed by 0.1 eV, has peaks of 4.1 at 6.2 eV, 6.2 at 7.8 eV and 6.3 at 8.3 eV.", "Sunlight (AM1.5G) offers 3.5 mA/cm² above the band gap of 2.76 eV, of which a film 500 nm thick on a mirror, with no reflection at its front, absorbs 0.1 by direct transitions. With only the radiative loss of a perfect absorber with that gap, a film's efficiency would be 0.3%. With so indirect a gap a real film also absorbs with a phonon's help, as silicon does, and could be far more efficient."]}, "run_times": {"this_property": ["HSE06 single point with band energies (12 atoms, 100 k-points, bands at 3 k-points): 18 s on 16 vCPUs (Intel Xeon).", "r²SCAN single point with independent-particle optics (12 atoms, 144 k-points, 63 bands, k·p interpolation between the k-points): 37 s on 4 vCPUs (Intel Xeon).", "r²SCAN single point with independent-particle optics (12 atoms, 144 k-points, 1 k-point for the optics, 23 empty bands): 12 s on 4 vCPUs (Intel Xeon).", "Together these used 8.1 vCPU-minutes."]}}